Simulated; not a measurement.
{"material": "amorphous SiO₂/largely crystalline HfO₂ with an oxide layer of 75% Ag and 25% Be", "family": "dipole layers between amorphous silica and largely crystalline hafnia", "design": {"dopant": "Be", "codopant": "Ag", "share": 75}, "added_cations_1e14_per_cm2": {"Ag": 5.44, "Be": 1.81}, "method": "Learned potentials made this structure. NEP89 quenched the two films, and PET-MAD relaxed them, and then, with every mass set to 25 u, melted the middle of the stack at 5000 K, held it at 3200 K for 4.5 ps, cooled it to 1400 K in 9 ps and then to 100 K, and relaxed it. r²SCAN at 500 eV (PAW, Γ point, dipole correction) then relaxed it for up to 12 steps, towards 0.12 eV/Å. Atoms tagged 0 stayed where the potentials put them, and those tagged 2 moved as one body. The undoped stacks' and crystalline oxides' values were calculated beforehand in the DFT code, with the same PAW files. A threshold shift is the vacuum step of a blank, which is the same stack with a layer of HfO₂, less this stack's.", "check_against_measurements": "This method missed its check: for six elements, differences between mean shifts were 0.32 V off, where 0.25 was allowed and predicting no change gives 0.44. That supports a large change's direction, and not its size. The other quantities are unchecked. No measured shift was compared for Ag. No measured shift was compared for Be.", "limits": "There is no silicon channel, gate metal or fixed charge, and the layer was put at the interface by hand. The potentials have no explicit long-range electrostatics. PET-MAD's energies favour large dipoles more than r²SCAN's do, so it probably exaggerates differences between layers. The slab's free faces can set its gap. The melt's height is fixed by an assumed volume for each oxide, which the added thickness mostly repeats.", "note": "This is one small glass. Its step scatters from glass to glass by 0.6 to 1.2 V, depending on the layer, so only the mean of many is a prediction. A state's shares are as the DFT code divides it among the atoms, and another division would give other shares.", "zero_of_the_shifts": "The blank only adds HfO₂ to HfO₂, which should shift nothing, yet its vacuum step lies 0.26 ± 0.05 V from that of the stack with no layer, for an unknown cause. So the zero of these shifts is unsure by about that much, and those from the blank were mostly more negative than the measured ones.", "threshold_shift_of_all_cells_V": {"mean": -0.872, "standard_error": 0.078, "cells": 122, "mean_from_the_stack_with_no_layer": -0.612}, "r2SCAN": {"vacuum_step_hafnia_less_silica_eV": 0.716, "slab_gap_eV": 1.675, "highest_filled_state_shares": {"O": 0.95, "Si": 0.0, "Hf": 0.04, "Ag": 0.01, "Be": 0.0}, "lowest_empty_state_shares": {"O": 0.36, "Si": 0.04, "Hf": 0.0, "Ag": 0.61, "Be": 0.0}, "threshold_shift_V": -1.17, "largest_force_left_eV_per_angstrom": 0.102, "dopants": {"Ag": {"effective_coordination_number": 3.28, "oxygen_bond_angstrom": 2.378, "share_of_its_oxygens_on_Si": 0.95, "share_of_its_oxygens_on_Hf": 0.2}, "Be": {"effective_coordination_number": 3.84, "oxygen_bond_angstrom": 1.647, "share_of_its_oxygens_on_Si": 0.62, "share_of_its_oxygens_on_Hf": 0.38}}, "Si_O_Si_bridges": 39, "oxygens_on_one_Si": 18, "O_O_bonds": 0}, "structure_from_the_learned_potentials": {"cell_angstrom": [10.5, 10.5, 29.0], "elements": "O O Si Si Si O O O Si O O Si O O Si O Si O Si Si O O O O O Si O Si O O O O Si O Si Si O O Si O O O O Si O O O O O O Si O O Si O O O O O O Si O Si O Si Si O O O Si Si O O O O O O O Hf O O Hf O Hf O Hf Hf O Hf O Hf Hf O O Hf O O O Hf O O O O O O Hf O O Hf O O Hf O O Hf O Hf O Hf O Hf Hf Hf O Hf O Hf O O O Hf O O O O O O O O O Hf O O Hf Ag O O O O Ag Be O Ag Ag Ag Be Ag", "tags": "1110001110011001101110100001111000000010001001111010111100111110101110002211112111212211122112112221222112211121111121111221221112121211221111121111111111111", "positions_angstrom": [[6.471, 1.526, 15.302], [9.78, 0.951, 10.771], [0.683, 6.236, 11.561], [5.177, 0.056, 7.204], [10.236, 8.836, 7.59], [8.065, 0.122, 8.904], [3.606, 0.233, 10.504], [4.48, 8.189, 9.885], [3.716, 3.962, 15.174], [1.141, 4.42, 7.984], [4.697, 5.555, 6.024], [6.264, 8.751, 12.542], [6.631, 2.38, 17.774], [2.021, 5.082, 5.619], [1.091, 3.98, 6.418], [5.862, 9.878, 11.392], [3.998, 8.895, 14.507], [6.965, 6.523, 7.167], [9.198, 10.145, 10.014], [4.644, 3.999, 9.538], [1.105, 6.128, 9.945], [5.476, 10.496, 8.767], [8.028, 6.879, 9.535], [4.266, 1.364, 6.805], [8.49, 2.088, 7.175], [3.159, 6.142, 6.15], [2.283, 10.496, 5.834], [5.776, 0.214, 15.992], [1.032, 5.004, 12.482], [1.752, 2.047, 10.709], [5.563, 3.788, 10.863], [9.384, 10.019, 6.794], [2.674, 8.983, 6.348], [4.204, 9.258, 6.925], [2.622, 1.268, 6.818], [8.585, 3.684, 6.831], [8.774, 4.814, 8.011], [2.877, 6.382, 7.737], [2.886, 1.46, 9.741], [6.706, 0.15, 6.598], [2.934, 7.616, 5.466], [1.292, 8.655, 7.179], [1.194, 10.355, 12.068], [8.154, 0.487, 7.326], [1.854, 2.555, 6.239], [8.558, 9.065, 11.034], [3.291, 4.885, 9.76], [4.776, 10.322, 14.698], [9.577, 6.625, 11.619], [9.471, 7.399, 7.398], [9.93, 2.94, 15.947], [7.084, 4.106, 6.24], [6.968, 7.356, 11.924], [0.632, 1.347, 11.698], [5.263, 4.318, 14.621], [2.513, 9.154, 13.922], [10.009, 3.853, 5.985], [5.543, 4.683, 8.388], [3.992, 8.219, 15.932], [1.473, 7.632, 12.033], [1.227, 8.984, 12.928], [3.115, 5.234, 15.923], [4.799, 9.692, 10.078], [2.164, 1.002, 8.377], [8.353, 7.445, 10.996], [2.068, 5.464, 8.8], [0.433, 2.334, 12.911], [4.018, 2.525, 9.246], [4.728, 0.243, 17.28], [8.352, 6.4, 8.03], [6.032, 5.204, 6.914], [10.206, 9.215, 9.171], [9.322, 3.354, 21.89], [1.816, 10.215, 21.271], [9.758, 3.227, 17.647], [6.127, 8.591, 18.754], [7.277, 9.417, 13.563], [2.419, 7.288, 18.356], [3.259, 8.615, 21.719], [10.052, 5.093, 20.011], [7.355, 4.699, 19.798], [8.187, 9.21, 18.016], [9.901, 8.698, 23.534], [5.671, 3.679, 20.453], [1.847, 1.62, 23.196], [3.028, 1.578, 21.533], [8.738, 8.716, 14.81], [4.941, 5.655, 20.67], [6.461, 3.441, 16.123], [4.076, 3.397, 21.686], [8.634, 1.435, 21.685], [0.6, 0.063, 19.445], [10.261, 8.67, 19.226], [6.758, 4.771, 22.43], [5.669, 10.157, 20.404], [4.737, 1.55, 19.908], [9.713, 7.048, 21.648], [7.16, 7.761, 23.461], [5.884, 6.635, 22.509], [1.349, 0.135, 17.63], [9.827, 10.19, 21.394], [1.452, 3.57, 21.396], [1.928, 8.666, 23.35], [7.224, 2.304, 20.578], [7.014, 9.65, 16.318], [0.573, 6.941, 23.109], [1.67, 6.83, 21.411], [2.131, 1.724, 19.664], [6.584, 6.389, 18.998], [4.824, 6.514, 18.006], [1.839, 5.045, 23.419], [3.684, 2.037, 18.172], [10.225, 1.367, 15.749], [9.626, 9.248, 16.451], [8.244, 1.99, 18.753], [7.479, 0.098, 19.389], [8.667, 5.258, 21.65], [8.424, 3.632, 15.604], [0.787, 3.529, 19.351], [4.234, 2.82, 16.259], [0.584, 6.805, 19.346], [2.97, 5.191, 21.71], [0.459, 3.403, 23.09], [6.997, 5.13, 17.191], [8.329, 8.558, 22.056], [9.843, 1.438, 23.378], [4.128, 8.438, 17.954], [0.174, 5.946, 17.601], [10.011, 1.864, 20.02], [7.326, 10.351, 22.054], [3.158, 5.332, 17.915], [9.863, 5.229, 23.431], [2.782, 3.352, 13.98], [5.344, 8.406, 21.272], [7.404, 7.021, 20.929], [3.671, 9.34, 19.686], [3.889, 6.781, 22.771], [4.255, 0.039, 21.957], [2.122, 3.403, 17.81], [9.388, 0.462, 18.053], [8.918, 5.638, 16.693], [4.509, 3.853, 18.73], [8.253, 7.146, 18.049], [0.635, 10.288, 22.984], [1.835, 1.268, 14.829], [8.581, 6.814, 15.162], [10.34, 8.849, 13.708], [2.136, 5.129, 19.685], [0.369, 3.914, 15.095], [4.049, 3.47, 12.312], [10.433, 0.184, 16.815], [4.906, 8.165, 13.296], [3.737, 6.784, 11.396], [6.548, 1.774, 10.31], [5.811, 1.382, 13.104], [0.947, 3.769, 13.558], [5.983, 5.645, 13.083]]}, "structure_after_r2SCAN": {"cell_angstrom": [10.5, 10.5, 29.0], "elements": "O O Si Si Si O O O Si O O Si O O Si O Si O Si Si O O O O O Si O Si O O O O Si O Si Si O O Si O O O O Si O O O O O O Si O O Si O O O O O O Si O Si O Si Si O O O Si Si O O O O O O O Hf O O Hf O Hf O Hf Hf O Hf O Hf Hf O O Hf O O O Hf O O O O O O Hf O O Hf O O Hf O O Hf O Hf O Hf O Hf Hf Hf O Hf O Hf O O O Hf O O O O O O O O O Hf O O Hf Ag O O O O Ag Be O Ag Ag Ag Be Ag", "tags": "1110001110011001101110100001111000000010001001111010111100111110101110002211112111212211122112112221222112211121111121111221221112121211221111121111111111111", "positions_angstrom": [[6.394, 1.723, 15.22], [9.75, 1.016, 10.706], [0.673, 6.309, 11.507], [5.177, 0.056, 7.204], [10.236, 8.836, 7.59], [8.065, 0.122, 8.904], [3.619, 0.31, 10.514], [4.367, 8.235, 9.896], [3.602, 4.121, 15.051], [1.141, 4.42, 7.984], [4.697, 5.555, 6.024], [6.256, 8.833, 12.49], [6.504, 2.62, 17.667], [2.021, 5.082, 5.619], [1.091, 3.98, 6.418], [5.88, 9.91, 11.306], [3.97, 9.054, 14.403], [6.965, 6.523, 7.167], [9.208, 10.168, 10.004], [4.636, 4.011, 9.539], [1.097, 6.182, 9.892], [5.476, 10.496, 8.767], [8.006, 6.904, 9.52], [4.266, 1.364, 6.805], [8.49, 2.088, 7.175], [3.159, 6.142, 6.15], [2.283, 10.496, 5.834], [5.718, 0.392, 15.882], [1.065, 5.072, 12.393], [1.724, 2.119, 10.656], [5.573, 3.773, 10.838], [9.384, 10.019, 6.794], [2.674, 8.983, 6.348], [4.204, 9.258, 6.925], [2.622, 1.268, 6.818], [8.585, 3.684, 6.831], [8.774, 4.814, 8.011], [2.877, 6.382, 7.737], [2.874, 1.503, 9.735], [6.706, 0.15, 6.598], [2.934, 7.616, 5.466], [1.292, 8.655, 7.179], [1.155, 10.42, 11.948], [8.154, 0.487, 7.326], [1.854, 2.555, 6.239], [8.572, 9.096, 11.024], [3.29, 4.906, 9.762], [4.75, 10.479, 14.562], [9.559, 6.644, 11.576], [9.471, 7.399, 7.398], [9.785, 3.14, 15.787], [7.084, 4.106, 6.24], [6.955, 7.421, 11.894], [0.596, 1.422, 11.639], [5.141, 4.45, 14.454], [2.492, 9.277, 13.8], [10.009, 3.853, 5.985], [5.543, 4.683, 8.388], [3.945, 8.397, 15.828], [1.426, 7.719, 11.963], [1.189, 9.078, 12.851], [3.035, 5.423, 15.763], [4.764, 9.725, 10.071], [2.164, 1.002, 8.377], [8.344, 7.483, 10.979], [2.068, 5.464, 8.8], [0.369, 2.416, 12.832], [3.991, 2.561, 9.195], [4.647, 0.435, 17.145], [8.352, 6.4, 8.03], [6.032, 5.204, 6.914], [10.206, 9.215, 9.171], [9.228, 3.594, 21.745], [1.722, 10.455, 21.126], [9.612, 3.492, 17.479], [6.054, 8.824, 18.628], [7.26, 9.56, 13.47], [2.31, 7.537, 18.216], [3.164, 8.855, 21.574], [9.952, 5.329, 19.862], [7.259, 4.923, 19.633], [8.127, 9.414, 17.938], [9.806, 8.938, 23.389], [5.576, 3.908, 20.307], [1.752, 1.86, 23.051], [2.933, 1.818, 21.388], [8.703, 8.874, 14.753], [4.862, 5.9, 20.522], [6.356, 3.668, 16.017], [3.981, 3.637, 21.541], [8.539, 1.676, 21.54], [0.506, 0.322, 19.302], [10.166, 8.915, 19.092], [6.663, 5.011, 22.285], [5.592, 10.41, 20.297], [4.64, 1.782, 19.767], [9.618, 7.288, 21.504], [7.065, 8.001, 23.316], [5.79, 6.875, 22.364], [1.235, 0.418, 17.463], [9.733, 10.43, 21.25], [1.357, 3.81, 21.251], [1.833, 8.906, 23.205], [7.12, 2.542, 20.447], [6.961, 9.841, 16.207], [0.479, 7.181, 22.964], [1.576, 7.07, 21.266], [2.029, 1.963, 19.522], [6.467, 6.618, 18.884], [4.705, 6.745, 17.893], [1.745, 5.286, 23.274], [3.582, 2.273, 18.05], [10.026, 1.558, 15.609], [9.573, 9.444, 16.369], [8.126, 2.225, 18.625], [7.41, 0.336, 19.284], [8.572, 5.498, 21.506], [8.295, 3.843, 15.431], [0.687, 3.777, 19.215], [4.136, 3.005, 16.14], [0.49, 7.042, 19.218], [2.876, 5.431, 21.565], [0.364, 3.643, 22.945], [6.872, 5.353, 17.051], [8.235, 8.798, 21.911], [9.748, 1.678, 23.233], [4.045, 8.676, 17.849], [0.126, 6.144, 17.477], [9.907, 2.118, 19.867], [7.232, 10.591, 21.909], [3.034, 5.584, 17.763], [9.769, 5.469, 23.286], [2.667, 3.441, 13.896], [5.249, 8.646, 21.127], [7.311, 7.259, 20.786], [3.562, 9.582, 19.552], [3.794, 7.022, 22.626], [4.16, 0.279, 21.812], [2.015, 3.636, 17.663], [9.287, 0.693, 17.93], [8.838, 5.826, 16.642], [4.386, 4.097, 18.587], [8.186, 7.34, 17.955], [0.54, 10.528, 22.839], [1.76, 1.412, 14.917], [8.534, 6.982, 15.076], [10.308, 8.969, 13.635], [2.039, 5.37, 19.538], [0.285, 4.056, 14.948], [4.034, 3.408, 12.279], [10.291, 0.416, 16.698], [4.888, 8.281, 13.226], [3.696, 6.808, 11.429], [6.602, 1.799, 10.279], [5.988, 1.454, 13.013], [0.935, 3.852, 13.475], [5.953, 5.744, 12.997]]}, "run_times": ["melt and quench of 2 cells with the learned potential PET-MAD, 64 runs (157 atoms): 2,013 to 5,368 s each on 4 vCPUs (AMD EPYC, Intel Xeon).", "r²SCAN relaxation, 124 runs (157 atoms): 107 to 749 s each on 16 vCPUs (AMD EPYC, Intel Xeon).", "HSE06 single point, 4 runs (157 atoms): 592 to 692 s each on 16 vCPUs (AMD EPYC)."]}